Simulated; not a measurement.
{"formula": "La2NiPdP2", "space_group": "P-6m2", "property": "relaxed structure and formation energy", "method": {"name": "r²SCAN", "program": "dft", "known_error": "On compounds other than oxides and halides in our tests, it missed measured formation enthalpies by 0.06 eV per atom and volumes by 1.6% on average. Its competing phases and elements may have used any of our builds. Put on one zero, their energies agreed within 0.13 meV per atom in nine of ten, but about one magnetic run in fifty ended in another state."}, "notes": ["A learned potential took the relaxation's first steps, and DFT finished it. No distortion of lower symmetry was looked for, except any that an order of spins or orbitals brings, so the crystal may be unstable against one.", "The hull is built from a list of measured and predicted phases of these elements, in the same method. Most of those were relaxed by a learned potential and then loosely by DFT, which in a few left the potential's cell as it was.", "In our tests the cohesive energies of 22 transition metals missed by 0.4 eV per atom on average, and a compound carries its elements' errors in proportion.", "The states at the Fermi level are averaged over about 0.1 eV.", "A label such as P1 counts that element's sites, in the structure's order.", "Our list of phases has no other structure of this formula, so none was compared."], "structure": {"cell": {"a": 4.148, "c": 8.142}, "sites": [["La", "2g", 0, 0, 0.2443], ["Ni", "1c", "1/3", "2/3", 0], ["Pd", "1f", "2/3", "1/3", 0.5], ["P", "1d", "1/3", "2/3", 0.5], ["P", "1e", "2/3", "1/3", 0]], "relaxed_in": "r²SCAN", "before_relaxation": {"source": "a calculated one from the Open Quantum Materials Database", "space_group": "P-6m2", "cell": {"a": 4.161, "c": 8.104}, "sites": [["La", "2g", 0, 0, 0.2443], ["Ni", "1c", "1/3", "2/3", 0], ["Pd", "1f", "2/3", "1/3", 0.5], ["P", "1d", "1/3", "2/3", 0.5], ["P", "1e", "2/3", "1/3", 0]]}}, "values": {"formation_energy_eV_per_atom": -1.334, "energy_above_hull_meV_per_atom": 26, "cohesive_energy_eV_per_atom": 5.23, "band_gap_eV": 0.0, "states_at_fermi_level_per_eV_per_atom": 0.27, "unenhanced_sommerfeld_coefficient_mJ_per_K2_per_mol_of_atoms": 0.64, "density_g_per_cm3": 6.91, "volume_Å3_per_atom": 20.22, "magnetic_order": "none", "dimensions_of_bonding": 3, "is_polar": false, "nearest_neighbours_Å": {"Ni–P": 2.4, "Pd–P": 2.4, "La–Ni": 3.11}, "neighbours": {"La": "3 Ni at 3.11 Å, 6 P (3 at 3.11 and 3 at 3.17 Å), 3 Pd at 3.17 Å and 1 La at 3.98 Å [LaP₆ octahedron, angles 82 to 97°]", "Ni": "3 P at 2.40 Å and 6 La at 3.11 Å [NiP₃ trigonal plane]", "Pd": "3 P at 2.40 Å and 6 La at 3.17 Å [PdP₃ trigonal plane]", "P1": "3 Pd at 2.40 Å and 6 La at 3.17 Å", "P2": "3 Ni at 2.40 Å and 6 La at 3.11 Å"}, "lowest_mixture_of_other_formulas": [{"formula": "LaNiP", "space_group": "P6_3/mmc", "share_of_atoms": 0.5, "formation_energy_eV_per_atom": -1.277}, {"formula": "LaPdP", "space_group": "P6_3/mmc", "share_of_atoms": 0.5, "formation_energy_eV_per_atom": -1.442, "structure_is_from": "the Materials Project"}], "energy_above_that_mixture_meV_per_atom": 26}, "notes_on_the_results": {"notes": ["Through its 6 P, La shares faces with 2 La, edges with 6 La, 3 Ni and 3 Pd, and corners with 12 La (La–P–La 135 to 136°), 3 Ni and 3 Pd. Through its 3 P, Ni shares edges with 6 La, and corners with 6 La and 6 Ni (Ni–P–Ni 120°). Through its 3 P, Pd shares edges with 6 La, and corners with 6 La and 6 Pd (Pd–P–Pd 120°).", "The formation energy is relative to double hcp La, ferromagnetic fcc Ni, fcc Pd (ferromagnetic in r²SCAN, unlike the real metal; the moments lower that metal by about 10 meV per Pd atom) and black P (measured enthalpies usually start from red P or else from white P, which lies higher).", "No lower state came from starting with parallel spins.", "Its electrons could fill whole bands, but these overlap the next by at least 1.14 eV."]}, "run_times": {"relaxation_and_ground_state": ["The learned potential PET-OMat, first guess at the structure, which DFT may not use (6 atoms): 14 s on 4 vCPUs (AMD EPYC).", "r²SCAN single point, 5 runs (6 atoms): from 8 s (405 k-points, light settings) to 13 s (405 k-points, spin-polarised, light settings) on 4 vCPUs (AMD EPYC), summing to 52 s.", "r²SCAN relaxation (6 atoms, 405 k-points, 5 steps): 19 s on 4 vCPUs (AMD EPYC).", "r²SCAN single point with band energies (6 atoms, 500 k-points, bands at 158 k-points): 18 s on 4 vCPUs (AMD EPYC).", "Together these used 6.9 vCPU-minutes."]}}